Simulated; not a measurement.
{"formula": "CuInS2", "space_group": "I-42d", "property": "point defect", "of": {"defect": "Mg on In's site"}, "method": {"name": "r²SCAN supercell at one k-point, searched from several starting structures in PBEsol, corrected for its size, and set against HSE06's band edges", "program": "VASP 6.6.1, with our DFT code for the band edges and the permittivity, and pydefect 0.10.1 for the correction", "known_error": "Twenty-four acceptors' levels were 0.26 eV from measured ones on average, and mostly too deep; formation energies were 0.5 eV off for Schottky and Frenkel pairs, nearly all in halides, and a like calculation of neutral oxygen vacancies was 0.8 eV off."}, "notes": ["Only the nearest neighbours are listed, so longer bonds may be left out.", "The remaining notes are on the crystal's structure and ground state.", "r²SCAN puts Cu's and Ag's filled d levels too high, so such a compound's gap is typically 0.6 to 1.1 eV too narrow, and can close."], "caution": "Some of these results are doubtful; see the notes after them.", "structure": {"cell": {"a": 5.522, "c": 11.131}, "sites": [["Cu", "4a", 0, 0, 0], ["In", "4b", 0, 0, 0.5], ["S", "8d", 0.2217, 0.25, 0.125]], "relaxed_in": "r²SCAN", "starting_structure": "a measured one from the Crystallography Open Database"}, "values": {"host_band_gap_eV": 1.19, "stable_charges": [0, -1], "transition_levels": [{"charges": "0/-1", "above_valence_band_eV": 0.07, "below_conduction_band_eV": 1.13, "kind": "shallow acceptor"}], "formation_energy_with_fermi_level_at_valence_band_top_eV": {"0": 0.84, "-1": 0.91}, "formation_energy_with_fermi_level_in_mid_gap_eV": 0.31, "growth_for_these_energies": {"favours_the_defect": "most", "chemical_potentials_from_elements_at_0_K_eV": {"Mg": -2.75, "In": -1.31}, "in_equilibrium_with": ["solid Cu₂InS₃ from Alexandria", "solid MgS from the Materials Project"]}}, "ground_state": {"method": "r²SCAN", "program": "our DFT code", "energy_above_hull_meV_per_atom": 0, "magnetic_order": "none"}, "notes_on_the_results": {"notes": ["Charges from +1 to −1 were calculated, in a supercell of 48 atoms whose images lie 10.4 Å apart. There, at one mean-value k-point, away from Γ, VASP relaxed six defect structures with PBEsol, and then, with r²SCAN, the best at each charge that the defect held. A relaxation stops, often at its first step in the second functional, once it is predicted to gain under 4 meV more in the first or 8 meV in the second, and that gain is counted. One that runs out of steps may have up to 50 meV left. The size correction (after Kumagai and Oba) uses a static permittivity of 11.0 to 11.5 by axis, from our DFT code's perturbation theory with r²SCAN. That functional gives this crystal a direct gap of only 0.36 eV, so the permittivity is a rough one, from a coarse k-mesh that avoids the points of high symmetry.", "Aligned by the mean electrostatic potential, HSE06's valence-band top lies 0.69 eV below r²SCAN's, and its conduction-band bottom 0.13 eV above r²SCAN's, whose gap is 0.38 eV with the supercell's settings. Unless it is said below, a deep level stays put while those edges move, so its depth changes by that edge's shift.", "The level (0/−1) is shallow: no deeper state of its hole was found by a search that began in PBEsol, and a hydrogen-like model with a calculated band mass of 0.61 free-electron masses binds it by roughly 0.066 eV.", "At a charge of −1, it has 4 S at 2.44 Å, where In had 4 S at 2.49 Å.", "With the Fermi level less than 0.29 eV below the conduction-band bottom its energy is below zero, so it would form until it had pushed the Fermi level back."]}, "run_times": {"this_property": ["Our DFT code, r²SCAN single point (8 atoms, 75 k-points): 6 s on 4 vCPUs (AMD EPYC).", "Our DFT code, HSE06 single point (8 atoms, 5×5×5 k-mesh): 32 s on 16 vCPUs (AMD EPYC).", "Our DFT code, r²SCAN single point with band energies (8 atoms, 147 k-points, bands at 4 k-points): 9 s on 4 vCPUs (AMD EPYC).", "Our DFT code, r²SCAN DFPT permittivity and Born charges with their ground state (8 atoms, 75 k-points): 8.7 min on 4 vCPUs (AMD EPYC).", "Our DFT code, r²SCAN DFPT Γ-point phonons with their ground state (8 atoms, 75 k-points): 4.8 min on 16 vCPUs (AMD EPYC).", "pydefect, finite-size charge corrections, 5 runs: 2 s each on 4 vCPUs, summing to 10 s.", "Its runs, timed or not, include those on the perfect crystal, and any on an element, but not those behind its hull of competing phases."]}}